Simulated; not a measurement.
{"formula": "Bi2O3", "space_group": "P2_1/c", "property": "sound speeds, the Debye temperature, and rough estimates of the thermal conductivity", "method": {"name": "Christoffel's equation for sound, starting from the crystal as relaxed in optB88-vdW", "program": "VASP 6.6.1", "run_in": "optB88-vdW", "by_quantity": ["Debye temperature, longitudinal speed of sound, transverse speed of sound: optB88-vdW, from the elastic constants"], "in_general": "The elastic constants, from strained cells in the ground state's own method, give the speeds and the Debye temperature. Cahill's model gives the conductivity of a glass, and Slack's formula a rough one for the crystal, with no scattering calculated and the anharmonicity guessed from Poisson's ratio. In our test on 51 measured crystals, with r²SCAN's elastic constants, Slack's was typically off by a factor of 2.6, either way. The ground state's own program gives the stresses. Our own scripts fit the elastic constants to them, and apply the published formulas."}, "values": {"longitudinal_sound_speed_of_a_polycrystal_in_km/s": 3.4, "shear_sound_speed_of_a_polycrystal_in_km/s": 1.85, "Debye_mean_of_the_sound_speeds_in_km/s": 2.04, "highest_sound_speed_in_any_direction_in_km/s": 4.04, "lowest_sound_speed_in_any_direction_in_km/s": 1.42, "acoustic_impedance_of_a_polycrystal_in_MRayl": 31.4, "Debye_temperature_from_the_elastic_constants_in_K": 237, "least_lattice_thermal_conductivity_at_300_K_by_Cahill's_model_in_W/(m_K)": 0.58, "lattice_thermal_conductivity_at_300_K_by_Slack's_formula_in_W/(m_K)": 1.6}, "structure": {"cell": {"a": 5.928, "b": 8.158, "c": 7.497, "beta": 112.41}, "sites": [["Bi", "4e", 0.0234, 0.1874, 0.3664], ["Bi", "4e", 0.4616, 0.5433, 0.7245], ["O", "4e", 0.2292, 0.533, 0.9856], ["O", "4e", 0.2641, 0.5518, 0.3762], ["O", "4e", 0.2778, 0.2042, 0.2069]], "relaxed_in": "optB88-vdW", "starting_structure": "a measured one from the Crystallography Open Database"}, "notes_on_the_results": {"notes": ["Sound, from the elastic constants by VASP's optB88-vdW: in a polycrystal 3.40 km/s lengthwise and 1.85 in shear, from a bulk modulus of 64.3 GPa, a shear modulus of 31.7 GPa and a density of 9.23 g/cm³. Its acoustic impedance is 31.4 MRayl.", "The three waves' speeds in km/s are 3.44, 2.18 and 1.88 along a; 2.95, 2.25 and 1.65 along b; 3.64, 1.88 and 1.66 along c. Over all directions they range from 1.42 to 4.04.", "Debye temperature: 237 K, from a mean speed of 2.04 km/s, which is over the single crystal's directions and weights the slowest waves most.", "Cahill's model gives 0.58 W/(m K) at 300 K for the conductivity that its lattice would have as a glass, which is roughly the least that it could have.", "Slack's formula gives 1.6 W/(m K) at 300 K, for 20 atoms in the primitive cell and a Grüneisen parameter of 1.70, which is only guessed from Poisson's ratio, 0.29. No scattering of phonons was calculated."]}, "run_times": {"this_calculation": ["The learned potential PET-OMat, finite-difference Hessian to precondition DFT's relaxation, 9 runs (20 atoms): 10 to 14 s each on 4 vCPUs, summing to 1.8 min.", "VASP, optB88-vdW relaxation in a fixed cell for the elastic constants, 9 runs (20 atoms, 60 k-points): from 3.9 min (2 steps) to 13 min (4 steps) on 32 vCPUs, summing to 69 min.", "Together these used 37 vCPU-hours."]}}